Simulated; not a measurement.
{"series": "W through openings in monolayer 1T-PtSe₂", "what_changes": "the opening", "about": "These values are gathered from the members' own records, and the series may have further members that aren't given here. A pair of members is compared in the methods that have both. The methods disagree on it if two put it in opposite orders, each by more than any stated margin, and it's otherwise too close to tell if one is within that margin. Signs are counted likewise. A percentage is null where the mean size is within the margin. Agreement between methods doesn't show that they're right.", "quantities": [{"quantity": "the barrier for one neutral atom to pass through, from where it lands on the upper face (0 where it falls into the opening; a low one can hide a deep trap, as it leaves out the energy to get away), in eV", "methods_and_checks": ["Plane-wave PAW DFT in our DFT code, on a neutral, free-standing sheet. r²SCAN+rVV10 (in TaS₂ and NbS₂, rev-vdW-DF2) relaxed the minima and paths, which the learned potential PET-MAD-S 1.6 proposed, and the other functionals are single points at its structures. The barriers are unchecked, as we found no measured one for a metal's passage through a known opening. Against related measurements, mostly on supported sheets or bulk crystals, r²SCAN+rVV10 missed two of our marks. Taking a top under the free atom's energy plus 0.3 eV as passable, it gave 4 of 5 reported outcomes (3 of them inferred with DFT's help), but not the only one that was blocked, Au at bilayer silica. For K on graphene it gave a binding 46% (0.46 eV) stronger, and a height just over 7% lower, than those on graphite, against marks of 25% and 7%. It met our marks on 6 bond lengths in graphene's holes (1.2% off on average; 4 are EXAFS fits of N-doped carbon powders) and on adatoms' sites and magnetism (5 of 6 right, but not Co's site). The search can miss a lower path or minimum. A second one, with other random starts and twice the effort, moved 5 of 58 random cases' barriers by over 0.1 eV: one down by 0.4 eV (53%), and four up by 8 to 14%. Another learned potential led DFT to a barrier over 0.1 eV lower in 2 of 27 (by 4 to 5%), and to such a deeper minimum in 1 of 28 (by 7% of its binding). Cells about twice as large moved 10 barriers by 0.05 eV on average (1.5% of their mean, but 45% of the smallest), and their binding energies by up to 7%, though the cases that depend most on the k-mesh weren't among them. In 4 cases VASP, on the same structures, differed by up to 0.02 eV in the barrier (at most 8%) and up to 0.13 eV in the binding energy (29% of that one)."], "members": [{"member": "no defect", "note": "From above the atom can stop at a height of 0.7 Å, but a way that never rises more than 0.1 eV above that leads on to a minimum that is 0.17 eV lower, in r²SCAN+rVV10 on the coarser k-mesh. So that minimum is taken as the landing. In its deepest minimum the guest has taken the site of one Pt, which it has pushed 2.0 Å away. That minimum still counts, as that atom keeps at least half of its bonds. The finer k-mesh moved r²SCAN+rVV10's binding energy from 5.79 to 5.49 eV, so it probably depends on the cell's size too.", "r²SCAN+rVV10": 1.06, "HSE06+rVV10": 0.91, "rev-vdW-DF2": 0.92, "RPBE": 1.01}, {"member": "one Pt vacancy", "note": "From above the atom relaxes as far as it does from below, so no barrier was found on the way in. What holds it back is the depth of its minimum. Another drop stopped further out, at a height of 0.5 Å and 4.0 eV higher in r²SCAN+rVV10, and the hop in from there wasn't climbed. The landing from below is another minimum, 2.7 eV higher in r²SCAN+rVV10, so no barrier is given from that side. From below, another drop stopped further out, at a height of -0.8 Å and 2.5 eV higher in r²SCAN+rVV10, and the hop in from there wasn't climbed. The finer k-mesh moved r²SCAN+rVV10's binding energy from 10.20 to 10.55 eV, so it probably depends on the cell's size too.", "r²SCAN+rVV10": 0.0}, {"member": "one Se vacancy in the upper face", "note": "A trap lies on the path, out of which the atom has to climb about 3.0 eV in r²SCAN+rVV10, more than the barrier from above. On the way from below the atom meets a trap, out of which it has to climb about 1.7 eV in r²SCAN+rVV10, more than the barrier from that side. In r²SCAN+rVV10 the cell's moment is 2 μB at the upper landing and 4 at the top, so the barrier assumes that the spin changes freely on the way. The finer k-mesh moved r²SCAN+rVV10's barrier from 2.57 to 3.00 eV, so it probably depends on the cell's size too.", "r²SCAN+rVV10": 3.0, "HSE06+rVV10": 3.24, "rev-vdW-DF2": 2.43, "RPBE": 2.15}, {"member": "two Se vacancies, one in each face and as close as they can be", "note": "From above the atom relaxes as far as it does from below, so no barrier was found on the way in. What holds it back is the depth of its minimum. Another drop stopped further out, at a height of 0.5 Å and 0.1 eV higher in r²SCAN+rVV10, and the hop in from there wasn't climbed.", "r²SCAN+rVV10": 0.0}], "agreement": {"margin": 0.1, "all methods": {"on_each_member's_sign": {"agree": 2, "disagree": 0}, "on_each_pair's_order": {"agree": 1, "disagree": 0}}, "HSE06+rVV10 against r²SCAN+rVV10": {"on_each_member's_sign": {"agree": 2, "disagree": 0}, "on_each_pair's_order": {"agree": 1, "disagree": 0}, "mean_difference": 0.045, "mean_absolute_difference_as_percent_of_the_mean_size": 9.6, "mean_absolute_difference_in_changes_between_members_as_percent_of_their_mean_size": 20.1}, "rev-vdW-DF2 against r²SCAN+rVV10": {"on_each_member's_sign": {"agree": 2, "disagree": 0}, "on_each_pair's_order": {"agree": 1, "disagree": 0}, "mean_difference": -0.355, "mean_absolute_difference_as_percent_of_the_mean_size": 17.5, "mean_absolute_difference_in_changes_between_members_as_percent_of_their_mean_size": 22.2}, "RPBE against r²SCAN+rVV10": {"on_each_member's_sign": {"agree": 2, "disagree": 0}, "on_each_pair's_order": {"agree": 1, "disagree": 0}, "mean_difference": -0.45, "mean_absolute_difference_as_percent_of_the_mean_size": 22.2, "mean_absolute_difference_in_changes_between_members_as_percent_of_their_mean_size": 41.2}}}, {"quantity": "the atom's binding energy in the deepest minimum that was found at the opening with the sheet's atoms in their places, from the free atom (positive where it binds), in eV", "methods_and_checks": ["Plane-wave PAW DFT in our DFT code, on a neutral, free-standing sheet. r²SCAN+rVV10 (in TaS₂ and NbS₂, rev-vdW-DF2) relaxed the minima and paths, which the learned potential PET-MAD-S 1.6 proposed, and the other functionals are single points at its structures. The barriers are unchecked, as we found no measured one for a metal's passage through a known opening. Against related measurements, mostly on supported sheets or bulk crystals, r²SCAN+rVV10 missed two of our marks. Taking a top under the free atom's energy plus 0.3 eV as passable, it gave 4 of 5 reported outcomes (3 of them inferred with DFT's help), but not the only one that was blocked, Au at bilayer silica. For K on graphene it gave a binding 46% (0.46 eV) stronger, and a height just over 7% lower, than those on graphite, against marks of 25% and 7%. It met our marks on 6 bond lengths in graphene's holes (1.2% off on average; 4 are EXAFS fits of N-doped carbon powders) and on adatoms' sites and magnetism (5 of 6 right, but not Co's site). The search can miss a lower path or minimum. A second one, with other random starts and twice the effort, moved 5 of 58 random cases' barriers by over 0.1 eV: one down by 0.4 eV (53%), and four up by 8 to 14%. Another learned potential led DFT to a barrier over 0.1 eV lower in 2 of 27 (by 4 to 5%), and to such a deeper minimum in 1 of 28 (by 7% of its binding). Cells about twice as large moved 10 barriers by 0.05 eV on average (1.5% of their mean, but 45% of the smallest), and their binding energies by up to 7%, though the cases that depend most on the k-mesh weren't among them. In 4 cases VASP, on the same structures, differed by up to 0.02 eV in the barrier (at most 8%) and up to 0.13 eV in the binding energy (29% of that one)."], "members": [{"member": "no defect", "note": "In its deepest minimum the guest has taken the site of one Pt, which it has pushed 2.0 Å away. That minimum still counts, as that atom keeps at least half of its bonds. The finer k-mesh moved r²SCAN+rVV10's binding energy from 5.79 to 5.49 eV, so it probably depends on the cell's size too.", "r²SCAN+rVV10": 5.49, "HSE06+rVV10": 5.36, "rev-vdW-DF2": 6.01, "RPBE": 5.04}, {"member": "one Pt vacancy", "note": "The finer k-mesh moved r²SCAN+rVV10's binding energy from 10.20 to 10.55 eV, so it probably depends on the cell's size too.", "r²SCAN+rVV10": 10.55, "HSE06+rVV10": 10.84, "rev-vdW-DF2": 10.27, "RPBE": 9.25}, {"member": "one Se vacancy in the upper face", "note": "In r²SCAN+rVV10 a minimum with an atom of the sheet out of its place lies 1.44 eV deeper. The finer k-mesh moved r²SCAN+rVV10's barrier from 2.57 to 3.00 eV, so it probably depends on the cell's size too.", "r²SCAN+rVV10": 5.86, "HSE06+rVV10": 5.69, "rev-vdW-DF2": 6.23, "RPBE": 4.98}, {"member": "two Se vacancies, one in each face and as close as they can be", "note": "In r²SCAN+rVV10 a minimum with an atom of the sheet out of its place lies 1.64 eV deeper.", "r²SCAN+rVV10": 6.26, "HSE06+rVV10": 6.07, "rev-vdW-DF2": 6.58, "RPBE": 5.36}], "agreement": {"margin": 0.1, "all methods": {"on_each_member's_sign": {"agree": 4, "disagree": 0}, "on_each_pair's_order": {"agree": 5, "disagree": 0, "too_close_to_tell": 1}}, "HSE06+rVV10 against r²SCAN+rVV10": {"on_each_member's_sign": {"agree": 4, "disagree": 0}, "on_each_pair's_order": {"agree": 6, "disagree": 0}, "mean_difference": -0.05, "mean_absolute_difference_as_percent_of_the_mean_size": 2.8, "mean_absolute_difference_in_changes_between_members_as_percent_of_their_mean_size": 9.5}, "rev-vdW-DF2 against r²SCAN+rVV10": {"on_each_member's_sign": {"agree": 4, "disagree": 0}, "on_each_pair's_order": {"agree": 6, "disagree": 0}, "mean_difference": 0.232, "mean_absolute_difference_as_percent_of_the_mean_size": 5.3, "mean_absolute_difference_in_changes_between_members_as_percent_of_their_mean_size": 15.7}, "RPBE against r²SCAN+rVV10": {"on_each_member's_sign": {"agree": 4, "disagree": 0}, "on_each_pair's_order": {"agree": 5, "disagree": 0, "too_close_to_tell": 1}, "mean_difference": -0.883, "mean_absolute_difference_as_percent_of_the_mean_size": 12.5, "mean_absolute_difference_in_changes_between_members_as_percent_of_their_mean_size": 16.5}}}]}